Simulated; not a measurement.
{"formula": "Rb3Sc3NpS8", "space_group": "R-3m", "property": "altermagnetism and spin splitting", "method": {"name": "r²SCAN+rVV10", "program": "dft", "known_error": "Its classing of a given order agreed with a second analysis for all 137 antiferromagnets in our tests, so it is as sure as the calculated order and structure."}, "notes": ["These values belong to the calculated collinear order, which may well not be the real one, and another order would have others.", "The values leave out spin–orbit coupling.", "The remaining notes are on the crystal's structure and ground state.", "A partly filled 5f shell has several states in r²SCAN, and a calculation can end in one that is up to 0.1 eV per atom above the lowest, with another gap and another ranking of the magnetic orders.", "The moments on neptunium are the spins alone, without the orbital moment, which opposes the spin and is usually as large or larger. The real moments on neptunium, and their order, may be quite different, or they may vanish.", "r²SCAN puts the filled 5f levels of neptunium too high and the empty ones too low, so the real gap may be much wider than r²SCAN's.", "r²SCAN+rVV10 can choose the wrong magnetic order, or give one to a crystal that really has none."], "structure": {"cell": {"a": 7.652, "c": 23.073}, "sites": [["Rb", "9d", 0.5, 0, 0.5], ["Sc", "9e", 0.5, 0, 0], ["Np", "3a", 0, 0, 0], ["S", "6c", 0, 0, 0.2728], ["S", "18h", 0.1618, 0.8382, 0.6043]], "relaxed_in": "r²SCAN+rVV10", "starting_structure": "a calculated one from the Alexandria database"}, "values": {"is_altermagnet": false, "largest_spin_moment_within_a_sphere_μB": 2.91}, "ground_state": {"method": "r²SCAN+rVV10", "program": "dft", "energy_above_hull_meV_per_atom": 12, "magnetic_order": "antiferromagnetic"}, "notes_on_the_results": {"notes": ["In the calculated order, spins are opposed in 2/3 of the Np–Np pairs at 7.65 Å and in 2/3 at 8.87 Å. The real crystal's pattern can be another.", "It isn't an altermagnet, since a translation takes one spin's atoms to the other's, which makes the two spins' bands the same at every k-point. None of the orders that were searched is one."]}}